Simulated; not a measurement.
{"step": "IrH(PF3)3* → Ir(PF3)3* + H*", "face": "IrSi(011)", "about": "Part of a network of reactions for the thermal atomic layer deposition of IrSi on itself. The slab was cut from the crystal at rev-vdW-DF2's lattice (a = 5.556, b = 3.295, c = 6.265 Å), and is 7.4 Å thick, with its lowest 50% of atoms held and Si outermost. In rev-vdW-DF2 it had the lowest surface energy, by only 1 to 3%, of 38 endings of 9 low-index faces that aren't polar, each in its smallest cell, at chemical potentials midway between those of the film's equilibria with its two neighbouring solids. In rev-vdW-DF2's tests of this slab with Cl, CO and an adatom, a finer k-mesh than the energies' moved an energy of adsorption by up to 0.03 eV (1.6%), and more held layers by 0.07 eV (4.1%), where the percentages are of those energies' mean size.", "method": "Plane-wave PAW DFT in our DFT code. rev-vdW-DF2 made the structures and vibrations, from starts that learned potentials proposed, and r²SCAN+rVV10, optB88-vdW and RPBE are single points on those structures. optB88-vdW is close kin to rev-vdW-DF2, so their agreement shows little, and RPBE has no dispersion, so it binds large fragments too weakly. A star marks what is adsorbed. Each fragment is alone in its cell on a clean face, where a film that grows is crowded and rough. Energies are electronic, with no zero-point energy unless they say so. The slab is Ir48Si48, with its lowest 48 atoms held, in a cell of 1.57 nm² by 25 Å, with a dipole correction. Its k-mesh is 2×2 shifted for structures and 2×2 shifted for energies, which are extrapolated from a Gaussian smearing of 0.2 eV. Each energy had a search for lower electronic states. rev-vdW-DF2's also tested for a magnet, and the other methods have spin only where it found one. Wavenumbers are with the slab held still, so by the reduced mass the stretch of a bond to one of its atoms is too low, by up to about half where that atom is much the lighter. Reactants and products are each at their lowest found, and apart, from runs that aren't among those timed here. Atoms count as bonded within 1.22 times the sum of their covalent radii plus 0.1 Å, and hollows of different stacking aren't told apart.", "search": "The learned potential PET-MAD began 18 scans and 40 guesses with the bonds half made, and refined the lowest, which it also tried at 24 other places. Another learned potential climbed from 32 copies of the lowest tops. DFT tried 3 of the lowest paths, and a lower one may exist. Moves between sites and conformers are taken to be faster than the step. One calculator jumped between all these structures, which is the likely cause of any warning on its trajectory's energy.", "known_errors": ["Against 15 barriers of small molecules on Ru, Rh, Ir and NiAl, derived from measurements (three are those of functionals that match molecular beams, one of them RPBE), the mean absolute error was 0.41 eV (46% of the mean size) in rev-vdW-DF2, 0.50 (55%) in r²SCAN+rVV10, 0.35 (39%) in optB88-vdW and 0.16 (18%) in RPBE. On average rev-vdW-DF2 put the 7 from the gas 0.56 eV (77%) too low, the 5 splittings on the surface 0.29 eV (31%) too low and the 3 recombinations 0.28 eV (22%) too high. In rev-vdW-DF2, 29 differences between them of over 0.2 eV (0.87 on average) were 58% off, and 86% had the right sign. So rev-vdW-DF2 missed our pass mark (0.2 eV and 25%, with differences under 50% off and 85% right in sign). RPBE met it. Trends between faces are barely tested. No measured case had a halogen, a precursor or a large ligand, or was on Mo or a silicide.", "In all 26 whole reactions that were checked against tabulated enthalpies (of metal halides, carbonyls and RuO₄), all four methods put the way from the gaseous precursor to the film too far uphill, by a mean 1.6 to 1.9 eV a molecule (47% to 57% of the mean size). Their spread doesn't show this error, and how it's shared among the steps is unknown.", "A random 162 steps were searched again on PET-MAD alone, about three times as hard and from another seed. In rev-vdW-DF2 its top was over 0.1 eV lower (about 14% of a typical barrier) in 24, and that much higher in 11. Only 10 of the lower ones were converged saddles that lead to the products, and those were at most 0.5 eV lower.", "As a test of the program alone, VASP made r²SCAN+rVV10 single points on the same structures for 1099 steps of smaller fragments without spin. Its barriers differed from our DFT code's by a mean 0.004 eV (0.6% of their mean size), and by at most 0.03."], "outcome": "The top is a saddle that was converged on DFT's forces, with a negative curvature along its mode. DFT relaxations from its two sides gave the structures before and after it. Those could stop at 0.05 eV/Å, so either may be a shelf and no true minimum.", "top_above_the_reactants_eV": {"rev-vdW-DF2": 0.01, "r²SCAN+rVV10": -0.01, "optB88-vdW": 0.02, "RPBE": 0.02, "range": "0.03 eV, of values near zero (0.03 eV without RPBE)"}, "reaction_energy_eV": {"rev-vdW-DF2": -0.4, "r²SCAN+rVV10": -0.59, "optB88-vdW": -0.32, "RPBE": -0.36, "range": "0.27 eV, 65% of their mean size (0.27 eV without RPBE)", "signs": "agree"}, "rates": {"about": "By transition-state theory, at kT/h over the highest in free energy of the top and the two sides, with no tunnelling, diffusion or count of equivalent paths. Where two fragments meet, a constant is per site, and is to be multiplied by both coverages. The adsorbate's atoms vibrate harmonically on a rigid slab, with imaginary modes and those under 50 cm⁻¹ raised to that, which understates the entropy of what is loosely bound.", "°C": [200, 300, 400], "forward": {"rev-vdW-DF2_zero_point_change_to_the_top_eV": -0.03, "rev-vdW-DF2_prefactor_over_the_top_at_300_°C_per_s": "7.5e+12", "log10_rate_constant_per_s": {"rev-vdW-DF2": [13.0, 13.1, 13.1], "r²SCAN+rVV10": [13.0, 13.1, 13.1], "optB88-vdW": [12.9, 12.9, 13.0], "RPBE": [12.9, 12.9, 13.0], "range": [0.1, 0.2, 0.1], "range_without_RPBE": [0.1, 0.2, 0.1]}}, "backward": {"rev-vdW-DF2_zero_point_change_to_the_top_eV": -0.04, "rev-vdW-DF2_prefactor_over_the_top_at_300_°C_per_s": "8.6e+12", "log10_rate_constant_per_s": {"rev-vdW-DF2": [9.0, 9.7, 10.2], "r²SCAN+rVV10": [7.0, 8.1, 8.9], "optB88-vdW": [9.7, 10.3, 10.7], "RPBE": [9.3, 9.9, 10.4], "range": [2.7, 2.2, 1.8], "range_without_RPBE": [2.7, 2.2, 1.8]}}}, "in_rev-vdW-DF2": {"apart": {"IrH(PF3)3*": "Ir to 2 Ir and 2 Si; H to 1 Ir", "Ir(PF3)3*": "Ir to 2 Ir and 2 Si", "H*": "H to 1 Ir"}, "along_the_path": {"before": {"eV_against_the_top_on_the_structures_mesh": -0.01, "parting_Ir1–H14_Å": 1.9, "bonded": "Ir to 2 Ir and 2 Si; H to 1 Ir"}, "top": {"eV_against_the_top_on_the_structures_mesh": 0.0, "parting_Ir1–H14_Å": 2.15, "bonded": "Ir to 2 Ir and 2 Si; H to 1 Ir"}, "after": {"eV_against_the_top_on_the_structures_mesh": -0.23, "parting_Ir1–H14_Å": 2.99, "bonded": "Ir to 2 Ir and 2 Si; H to 2 Ir"}}, "at_the_top": {"bonds_to_the_slab_Å": {"Ir1–Si(s)": [2.55, 2.62], "Ir1–Ir(s)": [2.89, 3.01], "H14–Ir(s)": [1.66]}, "own_bonds_Å": {"Ir1–P3": 2.23, "F2–P3": 1.57, "P3–F4": 1.57, "P3–F5": 1.57, "Ir1–P7": 2.22, "F6–P7": 1.57, "P7–F8": 1.58, "P7–F9": 1.57, "Ir1–P11": 2.24, "F10–P11": 1.57, "P11–F12": 1.57, "P11–F13": 1.57}, "bader_charge_e": -0.22, "bader_charges_e": {"Ir1": -0.4, "F2": -0.79, "P3": 2.46, "F4": -0.8, "F5": -0.8, "F6": -0.8, "P7": 2.49, "F8": -0.79, "F9": -0.8, "F10": -0.8, "P11": 2.46, "F12": -0.79, "F13": -0.8}, "work_function_eV": {"clean": 4.95, "with_it": 4.85}, "d_band_centre_of_the_bonded_atoms_when_clean_eV": -2.11, "largest_move_of_a_slab_atom_Å": 0.11, "wavenumbers_cm-1": "296i 22 29 33 39 44 49 53 60 71 76 80 117 177 189 192 199 211 214 225 242 256 329 334 353 355 368 370 482 484 494 508 800 805 822 827 840 845 849 858 870 1755", "structure_Å": "Ir1 0.00 0.00 1.87; F2 -1.90 -0.27 4.48; P3 -1.79 -0.74 2.99; F4 -3.25 -0.37 2.54; F5 -1.98 -2.28 3.24; F6 3.08 -1.00 2.58; P7 1.56 -1.32 2.74; F8 1.52 -1.37 4.32; F9 1.57 -2.87 2.50; F10 -0.21 3.25 2.57; P11 0.44 1.88 3.01; F12 -0.01 1.90 4.52; F13 1.92 2.37 3.23; H14 -1.40 1.20 0.77; Ir(s) -0.84 0.86 -0.76; Ir(s) 1.21 -1.12 -0.66; Si(s) -1.07 -1.46 0.07; Si(s) 1.48 1.17 0.06"}}, "run_times": ["a search for a fragment's poses with the learned potential PET-MAD (110 atoms): 1,429 s on 16 vCPUs (Intel Xeon).", "a search for a step's saddles with the learned potential PET-MAD (110 atoms): 985 s on 16 vCPUs (AMD EPYC).", "rev-vdW-DF2 search for a saddle and its ends in our DFT code, with the learned potential PET-MAD choosing the steps, 2 runs (110 atoms): 442 to 1,467 s each on 16 vCPUs (AMD EPYC, Intel Xeon).", "rev-vdW-DF2 relaxation of a slab in our DFT code (96 atoms): 55 s on 16 vCPUs (AMD EPYC).", "rev-vdW-DF2 single point on a slab in our DFT code, with a search for lower electronic states, 3 runs (96 to 110 atoms): 29 to 376 s each on 16 vCPUs (AMD EPYC).", "r²SCAN+rVV10 single point on a slab in our DFT code, with a search for lower electronic states, 2 runs (96 to 110 atoms): 116 to 145 s each on 16 vCPUs (AMD EPYC).", "optB88-vdW single point on a slab in our DFT code, with a search for lower electronic states, 2 runs (96 to 110 atoms): 31 to 41 s each on 16 vCPUs (AMD EPYC).", "RPBE single point on a slab in our DFT code, with a search for lower electronic states, 2 runs (96 to 110 atoms): 21 to 39 s each on 16 vCPUs (AMD EPYC).", "searches for saddles and their ends with a learned potential, and not DFT (110 atoms): 14 s on one shared H100.", "rev-vdW-DF2 force constants of an adsorbate by finite differences in our DFT code, 3 runs (110 atoms): 443 to 855 s each on 16 vCPUs (AMD EPYC, Intel Xeon)."]}